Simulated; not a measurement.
{"formula": "C15H12N4S", "space_group": "P-1", "property": "Bader charges", "method": {"name": "r²SCAN+rVV10, with Bader's analysis of the density", "program": "our DFT code", "known_error": "In our tests on over 100 crystals, our DFT code's and VASP's mean charges of an element differed by 0.01 e in the median, and by about 0.3 e at most, in perchlorates, where our DFT code's match a calculation with all the electrons."}, "notes": ["Sites are numbered by element in the order of the structure's list, and are given only where an element's atoms differ by 0.05 e or more.", "A Bader charge is not an oxidation state: in a salt it's usually smaller, and in an alloy it also counts how the atoms share the space.", "Our own script averages the atoms' charges, and gives any maximum of the density on a bond between two like atoms of a non-metal or metalloid to those atoms.", "The remaining notes are on the crystal's structure and ground state.", "In a crystal of molecules, the gap in r²SCAN+rVV10 was typically 35 to 45% narrower than by G₀W₀ in our tests."], "structure": {"cell": {"a": 8.442, "b": 9.465, "c": 9.695, "alpha": 70.33, "beta": 90.54, "gamma": 68.06}, "sites": [["C", "2i", 0.0151, 0.3176, 0.295], ["C", "2i", 0.0295, 0.1437, 0.1454], ["C", "2i", 0.0295, 0.806, 0.7447], ["C", "2i", 0.059, 0.6889, 0.3835], ["C", "2i", 0.1244, 0.6614, 0.2591], ["C", "2i", 0.1363, 0.8708, 0.6549], ["C", "2i", 0.1538, 0.5786, 0.5209], ["C", "2i", 0.2626, 0.4388, 0.7651], ["C", "2i", 0.2794, 0.5298, 0.2716], ["C", "2i", 0.3077, 0.4452, 0.5335], ["C", "2i", 0.3592, 0.0347, 0.8473], ["C", "2i", 0.3739, 0.4185, 0.4098], ["C", "2i", 0.4363, 0.0394, 0.3098], ["C", "2i", 0.4771, 0.7889, 0.2539], ["C", "2i", 0.4855, 0.0637, 0.7584], ["H", "2i", 0.0022, 0.9473, 0.8783], ["H", "2i", 0.0595, 0.207, 0.6278], ["H", "2i", 0.058, 0.3874, 0.1999], ["H", "2i", 0.1104, 0.1948, 0.0772], ["H", "2i", 0.0532, 0.7454, 0.1504], ["H", "2i", 0.1195, 0.2551, 0.3893], ["H", "2i", 0.3269, 0.5149, 0.1716], ["H", "2i", 0.3444, 0.0166, 0.382], ["H", "2i", 0.3773, 0.7836, 0.3239], ["H", "2i", 0.4312, 0.7971, 0.1448], ["H", "2i", 0.4649, 0.1453, 0.2951], ["H", "2i", 0.4949, 0.317, 0.4202], ["N", "2i", 0.1289, 0.5703, 0.664], ["N", "2i", 0.2231, 0.9195, 0.5777], ["N", "2i", 0.2535, 0.0119, 0.9155], ["N", "2i", 0.3702, 0.362, 0.6833], ["S", "2i", 0.2891, 0.3863, 0.9479]], "relaxed_in": "r²SCAN+rVV10", "starting_structure": "a measured one from the Crystallography Open Database"}, "values": {"mean_charges_e": {"C": 0.27, "H": 0.1, "N": -1.3, "S": 0.04}, "charges_of_unlike_sites_e": {"C1": 0.39, "C2": 0.0, "C3": 0.07, "C4": -0.01, "C5": -0.03, "C6": 0.93, "C7": 0.38, "C8": 0.6, "C9": -0.03, "C10": 0.38, "C11": 0.93, "C12": -0.02, "C13": -0.02, "C14": 0.38, "C15": 0.07, "H1": 0.12, "H2": 0.08, "H3": 0.11, "H4": 0.12, "H5": 0.07, "H6": 0.07, "H7": 0.08, "H8": 0.13, "H9": 0.07, "H10": 0.13, "H11": 0.09, "H12": 0.08}, "mean_basin_volumes_Å3": {"C": 10.2, "H": 6.2, "N": 16.1, "S": 34.0}}, "ground_state": {"method": "r²SCAN+rVV10", "program": "our DFT code", "energy_above_hull_meV_per_atom": 272, "magnetic_order": "none"}, "notes_on_the_results": {"notes": ["The basins leave out 3% of the cell, where the density is under 0.001 electrons per bohr³.", "The remaining notes are on the crystal's structure and ground state.", "Its volume ends 7% smaller than in the measured structure from which it began. The calculation leaves out thermal and zero-point expansion."]}, "run_times": {"this_property": ["Our DFT code, r²SCAN+rVV10 single point with Bader charges (64 atoms, 64 k-points): 34 s on 16 vCPUs (AMD EPYC)."]}}